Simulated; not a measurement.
{"material": "amorphous Zr₉₁Zn₉ oxide", "family": "optical oxide films and glasses", "design": {"base": "Zr", "second": "Zn", "second_percent": 9, "third": null, "third_percent": 0, "fourth": null, "fourth_percent": 0}, "nominal_atomic_percent": {"O": 65.64, "Zn": 3.09, "Zr": 31.27}, "method": "One cell of this glass, which learned potentials quenched from the melt and DFT then relaxed. One cell's values scatter about the glass's. Springs kept the hot anions from pairing. So fast a quench leaves more disorder than a real glass has, and the composition may really crystallise or unmix. VASP then calculated the cells in r²SCAN+rVV10 at one k-point, without spin. A cell counts as relaxed if no force is over 0.15 eV/Å. A learned potential proposes how the ions follow a strain or a field, and directions in which it slides are pinned. That can leave one cell's modulus a fifth too high. The moduli are Voigt's averages, an upper bound. Neighbours are counted within 1.32 times the cation's usual distance to its three nearest anions, and their means are over the cations. The mean bond length averages each kind of bond's median. The formation energy is from the elements' crystals and molecules, whose runs had their own cutoff and k-meshes, with no correction. The electrons' responses are plain r²SCAN's. The spectrum is of independent electrons on a finer mesh, with the empty bands raised by HSE06's shift. Tauc's line is fitted where α is 30,000 to 200,000 per cm, and no gap is given where it ends well below the cells' lowest transitions. The index is at 633 nm, from ε∞ in a finite field, with that spectrum's dispersion.", "check_against_measurements": {"summary": "Against measurements on dense films and bulk glasses of oxides and oxynitrides, this method's mean error, and its root-mean-square error in a change, were: density 1% low and 5% (45 cases); Young's modulus 18% low and 21% (29 cases); index 1% high and 3% (34 cases); dielectric constant κ 3% low and 37% (76 cases); Tauc gap 13% low and 23% (31 cases, and 1 with no value). Over amorphous materials of all sorts, they were 1% high and 2% for 50 bond lengths, and 1% high and 13% for 53 coordination numbers. No formation energy or thermal conductivity was compared.", "properties": {"density": {"bar": "met", "least_change_taken_as_resolved": "12%"}, "Young's modulus": {"bar": "missed, with an error in a change of 21% (23% among films), against a bar of 11% and 64% for predicting no change", "least_change_taken_as_resolved": "26%"}, "refractive index": {"bar": "missed, with an error in a change of 4.1% among films, against a bar of 3.5% and 19% for predicting no change", "least_change_taken_as_resolved": "7%"}, "dielectric constant κ": {"bar": "missed, with an error in a change of 37% (45% among films), against a bar of 15% and 90% for predicting no change", "least_change_taken_as_resolved": "57%"}, "Tauc gap": {"bar": "missed, with an error in a change of 23%, against a bar of 9% and 39% for predicting no change", "least_change_taken_as_resolved": "26%"}, "mean bond length": {"bar": "missed, with an error in a change of 2.7% among films, against a bar of 2% and 22% for predicting no change", "least_change_taken_as_resolved": "4%"}, "mean coordination number": {"bar": "missed, with an error in a change of 13% (15% among films), against a bar of 10% and 69% for predicting no change", "least_change_taken_as_resolved": "17%"}}}, "known_limit": "In the comparison with measurements, five of nine films with much La or Zr had a calculated κ of 1.6 to 1.8 times the measured one, though two of LaLuO₃ had a third too little. So a rise in κ that comes from adding either may not be real.", "atoms_in_the_cell": {"O": 65, "Zn": 3, "Zr": 31}, "density_g_per_cm3": 5.47, "youngs_modulus_gpa": 123.297, "mean_coordination": 6.147, "mean_bond_length_angstrom": 2.114, "formation_energy_ev_per_atom": -3.521, "bulk_modulus_gpa": 136.605, "shear_modulus_gpa": 45.68, "failures": [], "structure_from_the_learned_potential": {"cubic_cell_side_angstrom": 10.72, "positions_angstrom": {"O": [[0.386, 6.491, 5.087], [2.93, 5.634, 2.167], [9.578, 8.962, 1.659], [1.277, 3.687, 9.485], [2.506, 8.555, 5.022], [2.183, 0.986, 4.576], [4.401, 2.753, 5.091], [7.991, 4.289, 4.136], [0.161, 0.575, 1.175], [9.061, 0.889, 5.901], [0.311, 0.528, 9.257], [5.149, 6.967, 0.93], [9.794, 1.981, 3.338], [5.538, 4.91, 2.125], [1.419, 1.414, 7.055], [7.045, 2.255, 7.286], [2.613, 0.125, 2.147], [8.805, 6.644, 3.751], [5.087, 0.31, 0.34], [0.302, 10.187, 3.357], [7.408, 3.064, 2.056], [6.3, 7.497, 3.975], [10.291, 3.297, 6.461], [9.592, 3.34, 0.671], [7.736, 4.638, 6.65], [6.458, 10.005, 6.664], [8.348, 9.467, 4.101], [2.417, 4.246, 7.073], [0.871, 6.461, 7.939], [3.939, 1.873, 7.484], [8.423, 5.909, 1.064], [1.442, 9.128, 7.941], [5.735, 6.946, 6.638], [8.476, 0.563, 0.329], [6.652, 9.0, 1.353], [9.036, 10.221, 8.119], [3.869, 10.274, 6.644], [3.311, 5.85, 9.962], [5.142, 10.707, 4.425], [1.567, 3.488, 4.149], [3.261, 6.003, 4.704], [7.167, 0.493, 2.579], [4.352, 8.733, 2.835], [1.018, 7.602, 2.748], [1.676, 2.68, 1.336], [5.994, 8.406, 9.201], [6.792, 1.982, 4.753], [0.618, 8.87, 10.366], [2.868, 8.414, 0.578], [3.695, 9.291, 9.128], [4.915, 4.393, 8.064], [5.591, 5.153, 4.741], [9.229, 5.195, 8.781], [6.74, 5.644, 9.436], [8.17, 7.569, 6.653], [9.474, 2.646, 8.834], [4.962, 2.196, 2.155], [8.733, 7.978, 9.865], [2.803, 1.421, 9.748], [3.319, 7.233, 7.409], [6.432, 3.112, 10.183], [3.787, 3.589, 0.093], [0.844, 6.284, 10.572], [10.399, 8.913, 5.771], [0.313, 4.904, 2.206]], "Zn": [[7.503, 7.212, 8.523], [8.009, 7.738, 1.115], [9.68, 6.281, 10.321]], "Zr": [[4.955, 8.672, 7.499], [2.567, 0.099, 8.185], [3.358, 3.341, 8.767], [4.685, 6.521, 3.069], [5.915, 3.401, 3.53], [6.326, 9.456, 3.299], [9.581, 9.803, 10.041], [0.112, 2.166, 10.542], [3.292, 10.044, 4.13], [9.132, 0.167, 2.477], [6.745, 1.61, 0.844], [2.518, 2.641, 5.713], [2.097, 7.587, 9.454], [10.114, 8.129, 3.878], [7.426, 6.192, 5.225], [1.937, 4.829, 0.647], [1.493, 5.572, 3.703], [0.997, 1.604, 3.043], [4.889, 8.877, 0.206], [3.541, 1.56, 0.934], [8.356, 2.904, 5.611], [1.316, 7.812, 6.41], [10.169, 1.273, 7.53], [7.524, 3.893, 8.619], [4.292, 5.585, 6.481], [5.263, 5.19, 0.008], [8.993, 4.46, 2.238], [0.179, 4.571, 7.943], [1.201, 9.228, 1.543], [8.458, 9.573, 6.287], [5.546, 1.197, 6.231]]}}, "structure_relaxed_by_dft": {"cubic_cell_side_angstrom": 10.725, "positions_angstrom": {"O": [[0.384, 6.488, 5.093], [2.928, 5.651, 2.166], [9.587, 8.966, 1.673], [1.274, 3.692, 9.493], [2.469, 8.547, 5.0], [2.182, 0.988, 4.581], [4.398, 2.77, 5.09], [8.016, 4.305, 4.135], [0.17, 0.569, 1.183], [9.056, 0.889, 5.904], [0.332, 0.52, 9.256], [5.165, 6.978, 0.935], [9.794, 1.989, 3.333], [5.527, 4.909, 2.118], [1.421, 1.415, 7.051], [7.048, 2.258, 7.291], [2.616, 0.144, 2.17], [8.798, 6.696, 3.765], [5.094, 0.311, 0.346], [0.304, 10.198, 3.376], [7.403, 3.057, 2.065], [6.303, 7.507, 3.969], [10.299, 3.293, 6.453], [9.584, 3.322, 0.656], [7.742, 4.642, 6.654], [6.455, 10.02, 6.69], [8.351, 9.495, 4.105], [2.416, 4.246, 7.079], [0.872, 6.464, 7.953], [3.949, 1.861, 7.48], [8.424, 5.9, 1.078], [1.433, 9.125, 7.949], [5.729, 6.958, 6.623], [8.491, 0.562, 0.324], [6.66, 9.011, 1.347], [9.057, 10.215, 8.122], [3.834, 10.251, 6.608], [3.311, 5.871, 9.984], [5.161, 10.715, 4.44], [1.57, 3.489, 4.139], [3.259, 6.013, 4.708], [7.169, 0.499, 2.579], [4.354, 8.75, 2.849], [1.014, 7.603, 2.741], [1.676, 2.68, 1.325], [5.99, 8.402, 9.195], [6.795, 1.998, 4.757], [0.625, 8.877, 10.383], [2.884, 8.434, 0.581], [3.694, 9.309, 9.124], [4.909, 4.4, 8.084], [5.597, 5.157, 4.739], [9.247, 5.184, 8.794], [6.749, 5.64, 9.438], [8.166, 7.574, 6.667], [9.486, 2.628, 8.831], [4.954, 2.205, 2.161], [8.741, 7.978, 9.885], [2.808, 1.421, 9.751], [3.316, 7.229, 7.408], [6.44, 3.106, 10.188], [3.787, 3.594, 0.086], [0.84, 6.295, 10.584], [10.395, 8.917, 5.786], [0.318, 4.902, 2.197]], "Zn": [[7.511, 7.215, 8.535], [8.016, 7.733, 1.144], [9.681, 6.272, 10.339]], "Zr": [[4.948, 8.676, 7.488], [2.557, 0.09, 8.19], [3.362, 3.332, 8.767], [4.69, 6.533, 3.061], [5.913, 3.406, 3.527], [6.33, 9.468, 3.297], [9.593, 9.797, 10.05], [0.116, 2.154, 10.539], [3.301, 10.052, 4.169], [9.136, 0.167, 2.49], [6.755, 1.601, 0.838], [2.512, 2.644, 5.707], [2.094, 7.593, 9.465], [10.127, 8.151, 3.882], [7.429, 6.199, 5.228], [1.937, 4.835, 0.648], [1.497, 5.577, 3.702], [0.999, 1.601, 3.041], [4.902, 8.888, 0.194], [3.544, 1.566, 0.935], [8.369, 2.914, 5.607], [1.313, 7.808, 6.42], [10.178, 1.263, 7.525], [7.536, 3.886, 8.627], [4.296, 5.581, 6.475], [5.267, 5.196, 0.005], [9.002, 4.43, 2.23], [0.191, 4.576, 7.932], [1.223, 9.233, 1.553], [8.459, 9.577, 6.295], [5.561, 1.202, 6.23]]}}, "run_times": ["melt and quench on the learned potential PET-MAD-S 1.6 (with VASP's single points, to correct its pressure), 6 runs (99 atoms): 5,848 to 8,076 s each on 4 vCPUs (AMD EPYC).", "r²SCAN+rVV10 relaxation in VASP, 6 runs (99 atoms): 771 to 1,476 s each on 16 vCPUs (AMD EPYC, Intel Xeon).", "r²SCAN response to a field in VASP, 4 runs (99 atoms): 1,077 to 1,528 s each on 16 vCPUs (AMD EPYC, Intel Xeon).", "r²SCAN+rVV10 force constants in VASP, 4 runs (99 atoms): 791 to 1,233 s each on 16 vCPUs (AMD EPYC, Intel Xeon).", "r²SCAN+rVV10 elastic constants in VASP, 6 runs (99 atoms): 1,089 to 2,012 s each on 16 vCPUs (AMD EPYC, Intel Xeon).", "HSE06 levels in VASP, 4 runs (99 atoms): 170 to 294 s each on 16 vCPUs (AMD EPYC, Intel Xeon).", "r²SCAN optical spectrum in VASP, 4 runs (99 atoms): 529 to 1,361 s each on 16 vCPUs (AMD EPYC, Intel Xeon)."]}